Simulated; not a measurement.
{"reaction": "Se(OEt)2 → Se(OH)(OEt) + C2H4", "what": "Loss of an alkene from OEt in diethoxoselenium, in the gas", "ligands": {"OEt": "ethoxo", "OH": "hydroxo"}, "about": "Each species is calculated as one uncharged molecule in vacuum, in its lowest form found, whatever its form in a real solid, liquid or vapour. Molecules are chosen to fill series, and some have never been made.", "series": ["Loss of an alkene from OEt in M(OEt)2, in the gas", "Loss of an alkene from X in SeX2, in the gas"], "method": {"program": "The DFT code, in Gaussian basis sets, with all electrons and scalar relativity (X2C).", "structures": "Shapes, conformers and spins were searched with the learned potential OrbMol-v2. The lowest few of each spin were then relaxed in PBE0-D3(BJ), which also gave the harmonic vibrations. That used x2c-TZVPPall on C and H, and the energies' basis on other atoms.", "energies": "Single points on those structures, each with a search for lower electronic states, in x2c-TZVPPall (quadruple zeta from K on) with added diffuse functions, and with no counterpoise correction. Open shells are unrestricted, and so is a singlet where that lowers it. Each species has the spin that is lowest in ωB97M-V, which is the main method. ωB97M(2) is a double hybrid.", "CCSD(T)": "On restricted Hartree–Fock orbitals, in x2c-TZVPPall, plus MP2's change on going to x2c-QZVPPall with added diffuse functions. Hf to Hg instead have cc-pwCVTZ-PP and cc-pwCVQZ-PP, with core potentials. The valence is correlated, with any shells just under it, and the rest is frozen. It isn't extrapolated to a complete basis.", "thermal_terms": "An ideal gas at 1 bar, of rigid rotors with PBE0-D3(BJ)'s unscaled harmonic vibrations. The entropy of modes under about 100 cm⁻¹ is damped by Grimme's formula. Only one conformer counts, so entropies and free energies of floppy molecules are rough. All the methods share these terms, and the spin–orbit shift.", "charges_and_bond_orders": "Intrinsic charges and spin populations come from the DFT code's own form of intrinsic atomic orbitals, and bond orders are Wiberg–Mayer indices in similar orbitals.", "spin_orbit_coupling": "Only degenerate radicals' first-order lowering is counted, from their PBE0 orbitals, or for a free atom from the DFT code's built-in PBE atom."}, "check_against_measurements": "This kind of step is unchecked, as the check had no such case. On 16 measured enthalpies of reductive elimination (of H2, CH4, SiH4 or a halogen, mostly from groups 13 and 14), ωB97M-V is off by a mean of 11 kJ/mol (3.7%), and passes the marks that were set beforehand.", "check_of_the_search": "Of 139 random reactions that were searched again, with 2.5 times the effort and other random starts, 0 of 263 species and 2 of 32 saddles came out over 4 kJ/mol lower. The largest fall in a barrier was 41 kJ/mol (13%). The reaction enthalpies moved by a mean of 0.1 kJ/mol (0.04%). That leaves out 1 whose repeat hadn't ended.", "products_less_reactants": {"enthalpy_at_298_K_kJ_per_mol": {"ωB97M-V": 66.5, "PBE0-D3(BJ)": 78.5, "r²SCAN-D4": 73.9, "ωB97M(2)": 70.3, "CCSD(T)": 64.6}, "agreement": "The 5 values agree on its sign. They span 14 kJ/mol, or 21% of ωB97M-V's.", "its_parts_kJ_per_mol": {"ωB97M-V electronic energy": 77.1, "spin–orbit shift": 0.0, "PBE0-D3(BJ) zero-point energy": -13.4, "heating to 298 K": 2.8}, "PBE0-D3(BJ)_entropy_at_298_K_J_per_mol_K": 164, "ωB97M-V_Gibbs_energy_at_1_bar_kJ_per_mol": {"298 K": 18, "500 K": -17, "700 K": -52}, "D3(BJ)_dispersion's_part_of_PBE0's_value_kJ_per_mol": 7.6}, "barrier": {"path": "One step, in the reactant's spin, in which a hydrogen moves from the alkyl group's second carbon to the ligand's donor atom, whose bond to that group breaks. No other mechanism was searched, and one may be faster.", "search": "It's the lowest found in 40 tries with the learned potential OrbMol-v2, refined in PBE0-D3(BJ). Only the potential's own saddle, which lies close by, was followed downhill to both sides.", "check_against_measurements": "This kind of step is unchecked, as the check had no such case. A check on 9 measured activation energies (of β-hydride elimination from alkyls of B, Al and Ga, and of the decay of SiH4, Si2H6 and GeH4) missed its marks, as only 5 gave a saddle in PBE0. With ωB97M-V added for such saddles, 9 of the same cases give one, and ωB97M-V is off by a mean of 10 kJ/mol (6.3%), and most on Si2H6, whose saddle lies under its products. Its changes between like molecules are 83% off, and too few are clear for a verdict.", "from_the_separate_reactants_to_the_saddle_without_tunnelling": {"enthalpy_at_298_K_kJ_per_mol": {"ωB97M-V": 248.9, "PBE0-D3(BJ)": 234.6, "r²SCAN-D4": 211.8, "ωB97M(2)": 248.0, "CCSD(T)": 245.7}, "agreement": "The 5 values agree on its sign. They span 37 kJ/mol, or 15% of ωB97M-V's.", "its_parts_kJ_per_mol": {"ωB97M-V electronic energy": 271.1, "spin–orbit shift": 0.0, "PBE0-D3(BJ) zero-point energy": -22.7, "heating to 298 K": 0.5}, "PBE0-D3(BJ)_entropy_at_298_K_J_per_mol_K": 9, "ωB97M-V_Gibbs_energy_at_1_bar_kJ_per_mol": {"298 K": 246, "500 K": 244, "700 K": 241}, "D3(BJ)_dispersion's_part_of_PBE0's_value_kJ_per_mol": 0.0}, "saddle_in_PBE0-D3(BJ)": {"imaginary_wavenumber_cm⁻¹": 1477, "breaking": [{"bond": "C–H", "length_Å": 1.329, "order": 0.44}, {"bond": "O–C", "length_Å": 2.043, "order": 0.41}], "forming": [{"bond": "O–H", "length_Å": 1.31, "order": 0.37}], "moving_hydrogen's_intrinsic_charge_e": 0.32, "centre's_intrinsic_charge_e": 0.68, "atoms_Å": "Se 0.000 0.000 0.000; C 0.574 3.709 -1.499; C 0.720 2.211 -1.410; O -0.076 1.756 -0.322; H -0.468 3.986 -1.664; H 0.913 4.185 -0.578; H 1.170 4.095 -2.328; H 1.766 1.925 -1.250; H 0.382 1.735 -2.338; C -2.087 -1.209 -3.333; C -2.800 -0.931 -2.165; O -0.972 -0.638 -1.302; H -2.079 -0.466 -4.123; H -1.995 -2.242 -3.650; H -1.029 -0.951 -2.572; H -3.113 -1.717 -1.491; H -3.186 0.058 -1.960"}}, "rates": {"method": "Transition-state theory for this one path, with no tunnelling or recrossing. It's capped where the step or its reverse would outrun the collisions of hard spheres 5 Å across. It's the forward rate alone, in the high-pressure limit, so a small molecule at a reactor's pressure can be far slower, and a surface far faster. The rates aren't checked against measurements, and an error of 10 kJ/mol changes one 8-fold at 300 °C. The methods share their entropies, whose error can be tenfold too, and isn't in the spread.", "200 °C": {"log10_of_the_rate_per_s": {"ωB97M-V": -14.0, "PBE0-D3(BJ)": -12.4, "r²SCAN-D4": -9.9, "ωB97M(2)": -13.9, "CCSD(T)": -13.6}, "spread_across_methods_in_powers_of_ten": 4.1, "in_ωB97M-V": {"set_by": "the saddle", "ΔH_kJ_per_mol": 250, "log10_of_the_prefactor_of_exp(−ΔH/RT)_per_s": 13.6}}, "300 °C": {"log10_of_the_rate_per_s": {"ωB97M-V": -9.1, "PBE0-D3(BJ)": -7.8, "r²SCAN-D4": -5.7, "ωB97M(2)": -9.0, "CCSD(T)": -8.8}, "spread_across_methods_in_powers_of_ten": 3.4, "in_ωB97M-V": {"set_by": "the saddle", "ΔH_kJ_per_mol": 251, "log10_of_the_prefactor_of_exp(−ΔH/RT)_per_s": 13.8}}, "400 °C": {"log10_of_the_rate_per_s": {"ωB97M-V": -5.6, "PBE0-D3(BJ)": -4.5, "r²SCAN-D4": -2.7, "ωB97M(2)": -5.5, "CCSD(T)": -5.4}, "spread_across_methods_in_powers_of_ten": 2.9, "in_ωB97M-V": {"set_by": "the saddle", "ΔH_kJ_per_mol": 251, "log10_of_the_prefactor_of_exp(−ΔH/RT)_per_s": 13.9}}}, "species": [{"species": "Se(OEt)2", "name": "diethoxoselenium", "formula": "C4H10O2Se", "spin": "singlet", "starts_relaxed": {"by the learned potential": 32, "by DFT, until clearly higher": 3}, "in_PBE0-D3(BJ)": {"bonds_to_the_centre": [{"ligand": "OEt", "count": 2, "distances_Å": {"Se–O": 1.777}, "bond_order": 0.88, "relaxed_force_constant_N_per_m": 355, "ligand's_intrinsic_charge_e": -0.33}], "angles_degrees": {"O–Se–O": [101]}, "centre's_charge_e": {"intrinsic": 0.66, "Bader": 0.97}, "dipole_moment_D": 0.85, "highest_filled_level_eV": -6.29, "orbital_gap_eV": 5.57, "zero_point_energy_kJ_per_mol": 370.1, "entropy_at_298_K_J_per_mol_K": 408, "strongest_harmonic_infrared_bands_[cm⁻¹,km/mol]": [[683, 93], [907, 76], [1069, 169], [3031, 58], [3138, 84]], "atoms_Å": "Se 0.000 0.000 0.000; C 0.543 3.774 -1.319; C 0.858 2.311 -1.146; O -0.186 1.730 -0.361; H -0.412 3.906 -1.829; H 0.490 4.276 -0.353; H 1.321 4.254 -1.916; H 1.818 2.169 -0.638; H 0.910 1.805 -2.114; C -2.061 -1.432 -3.161; C -1.868 -0.754 -1.828; O -0.465 -0.718 -1.558; H -1.549 -0.881 -3.951; H -3.124 -1.478 -3.405; H -1.667 -2.448 -3.139; H -2.381 -1.298 -1.028; H -2.261 0.267 -1.848"}}, {"species": "Se(OH)(OEt)", "name": "ethoxo(hydroxo)selenium", "formula": "C2H6O2Se", "spin": "singlet", "starts_relaxed": {"by the learned potential": 32, "by DFT, until clearly higher": 3}, "in_PBE0-D3(BJ)": {"bonds_to_the_centre": [{"ligand": "OH", "count": 1, "distances_Å": {"Se–O": 1.788}, "bond_order": 0.89, "relaxed_force_constant_N_per_m": 357, "ligand's_intrinsic_charge_e": -0.34}, {"ligand": "OEt", "count": 1, "distances_Å": {"Se–O": 1.772}, "bond_order": 0.89, "relaxed_force_constant_N_per_m": 367, "ligand's_intrinsic_charge_e": -0.33}], "angles_degrees": {"O–Se–O": [101]}, "centre's_charge_e": {"intrinsic": 0.67, "Bader": 0.97}, "dipole_moment_D": 0.59, "highest_filled_level_eV": -6.43, "orbital_gap_eV": 5.52, "zero_point_energy_kJ_per_mol": 222.6, "entropy_at_298_K_J_per_mol_K": 353, "strongest_harmonic_infrared_bands_[cm⁻¹,km/mol]": [[468, 101], [667, 108], [1075, 104], [1108, 51], [3852, 90]], "atoms_Å": "Se 0.000 0.000 0.000; O 1.174 -1.042 -0.855; H 0.738 -1.881 -1.032; C -1.218 2.121 -3.205; C -0.285 1.700 -2.100; O -0.922 0.650 -1.366; H -0.764 2.922 -3.790; H -2.163 2.483 -2.798; H -1.428 1.283 -3.871; H 0.662 1.334 -2.506; H -0.065 2.534 -1.425"}}, {"species": "C2H4", "name": "ethylene", "formula": "C2H4", "smiles": "C=C", "spin": "singlet"}], "run_times": ["search over shapes, conformers and spins, with the learned potential OrbMol-v2, 3 runs (6 to 17 atoms): 14 to 64 s each on 4 vCPUs (AMD EPYC).", "PBE0-D3(BJ) relaxations and vibrations, in the DFT code (17 atoms): 184 s on 8 vCPUs (AMD EPYC).", "single points in four functionals, with PBE0's charges and bond orders, in the DFT code, 2 runs (17 atoms): 87 to 92 s each on 8 vCPUs (AMD EPYC).", "PBE0-D3(BJ) relaxations and vibrations, in the DFT code, 2 runs (6 to 11 atoms): 10 to 172 s each on 4 vCPUs (AMD EPYC).", "single points in four functionals, with PBE0's charges and bond orders, in the DFT code, 2 runs (6 to 11 atoms): 17 to 94 s each on 4 vCPUs (AMD EPYC).", "CCSD(T) in a triple-zeta basis, and MP2 in a quadruple-zeta one, in the DFT code, 3 runs (11 to 17 atoms): 45 to 300 s each on 16 vCPUs (AMD EPYC).", "CCSD(T) in a triple-zeta basis, and MP2 in a quadruple-zeta one, in the DFT code (6 atoms): 5 s on 4 vCPUs (AMD EPYC).", "search for the saddle point, with the learned potential OrbMol-v2 (17 atoms): 467 s on 4 vCPUs (AMD EPYC).", "PBE0-D3(BJ) saddle search and vibrations, in the DFT code (17 atoms): 106 s on 8 vCPUs (Intel Xeon)."]}